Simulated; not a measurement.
{"formula": "C7H11NO5", "space_group": "P-1", "property": "effective masses", "method": {"name": "r²SCAN+rVV10 without spin–orbit coupling or phonons, as the bare bands' conductivity masses, averaged over each edge's carriers at 300 K", "program": "The DFT code and BoltzTraP2 26.3.1"}, "notes": ["A carrier's mass is the harmonic mean over directions.", "The distance to the next band is the least at one k-point, among the states within 0.1 eV of the edge.", "Values are capped at 50 mₑ. A heavier mass is only rough, and the interpolation's noise can make it far too light.", "Coordinates of k are in the reciprocal axes of the conventional cell.", "The remaining notes are on the crystal's structure and ground state.", "In a crystal of molecules, the gap in r²SCAN+rVV10 was typically 35 to 45% narrower than by G₀W₀ in our tests."], "caution": "Some of these results are doubtful; see the notes after them.", "structure": {"cell": {"a": 6.58, "b": 6.964, "c": 9.688, "alpha": 73.51, "beta": 80.11, "gamma": 73.94}, "sites": [["C", "2i", 0.0343, 0.2064, 0.0454], ["C", "2i", 0.1975, 0.7381, 0.8883], ["C", "2i", 0.2052, 0.0345, 0.6879], ["C", "2i", 0.2251, 0.1316, 0.541], ["C", "2i", 0.2544, 0.7114, 0.6386], ["C", "2i", 0.2623, 0.011, 0.4414], ["C", "2i", 0.2751, 0.8015, 0.4919], ["H", "2i", 0.1421, 0.5414, 0.1787], ["H", "2i", 0.174, 0.1193, 0.7702], ["H", "2i", 0.225, 0.3889, 0.3958], ["H", "2i", 0.2539, 0.5716, 0.908], ["H", "2i", 0.2647, 0.5487, 0.6838], ["H", "2i", 0.295, 0.7944, 0.9413], ["H", "2i", 0.2779, 0.0816, 0.3262], ["H", "2i", 0.3034, 0.706, 0.4167], ["H", "2i", 0.3618, 0.5642, 0.2038], ["H", "2i", 0.3519, 0.2503, 0.8795], ["H", "2i", 0.4074, 0.8813, 0.1316], ["O", "2i", 0.0708, 0.3118, 0.9181], ["O", "2i", 0.164, 0.0642, 0.1173], ["O", "2i", 0.2079, 0.3333, 0.5052], ["O", "2i", 0.269, 0.4671, 0.2303], ["O", "2i", 0.5038, 0.7475, 0.1668], ["N", "2i", 0.2229, 0.8301, 0.7324]], "relaxed_in": "r²SCAN+rVV10", "starting_structure": "a measured one from the Crystallography Open Database"}, "values": {"electron_mass_mₑ": 8.5, "electron_masses_by_direction_mₑ": {"along a": 3.2, "at 4° from the normal to the ac plane": 38, "at 10° from the normal to the ab plane": "over 50"}, "electron_density_of_states_mass_mₑ": 9.4, "effective_density_of_conduction_states_at_300_K_per_cm3": 7.2e+20, "conduction_bottom_at": "zone-boundary point k = (0, 0.5, 0)", "distance_to_the_next_conduction_band_eV": 0.39, "hole_mass_mₑ": 9.2, "hole_masses_by_direction_mₑ": {"at 4° from [1−10]": 3.3, "at 3° from [110]": 44, "at 3° from the normal to the ab plane": "over 50"}, "hole_density_of_states_mass_mₑ": 12, "effective_density_of_valence_states_at_300_K_per_cm3": 1e+21, "valence_top_at": "zone-boundary point k = (0, 0, 0.5)", "distance_to_the_next_valence_band_eV": 0.28}, "ground_state": {"method": "r²SCAN+rVV10", "program": "dft", "energy_above_hull_meV_per_atom": 162, "magnetic_order": "none"}, "notes_on_the_results": {"notes": ["Electrons, whose edge lies at the zone-boundary point k = (0, 0.5, 0): 3.17 mₑ along a, 37.6 at 4° from the normal to the ac plane and 110 at 10° from the normal to the ab plane, with a harmonic mean of 8.54. Their density-of-states mass, with all bands and valleys, is 9.39 mₑ. At the edge's own wavevector, the next band lies 0.64 eV higher. Among the states within 0.1 eV of the edge, that vertical distance falls to about 0.39 eV.", "Holes, whose edge lies at the zone-boundary point k = (0, 0, 0.5): 3.34 mₑ at 4° from [1−10], 43.9 at 3° from [110] and 280 at 3° from the normal to the ab plane, with a harmonic mean of 9.20. Their density-of-states mass, with all bands and valleys, is 11.7 mₑ. At the edge's own wavevector, the next band lies 0.52 eV lower. Among the states within 0.1 eV of the edge, that vertical distance falls to about 0.28 eV.", "HSE06 puts the valence top near k = (0.09, 0.11, −0.17), so the holes' masses may differ from these.", "The remaining notes are on the crystal's structure and ground state.", "Its volume ends 6% smaller than in the measured structure from which it began. The calculation leaves out thermal and zero-point expansion."], "on_the_method": {"known_error": "We have no test on crystals of molecules or on bands as narrow as its electrons' and holes', whose masses depend strongly on the functional, and whose real carriers often hop as small polarons."}}, "run_times": {"this_property": ["r²SCAN+rVV10 single point with band energies, 5 runs (48 atoms, 32 k-points): from 7 s (bands at 1 k-point) to 56 s (bands at 320 k-points) on 16 vCPUs, summing to 2.2 min.", "BoltzTraP2, band interpolation and Boltzmann transport (48 atoms, 4 bands, 340 irreducible k-points): 3 s on 4 vCPUs (AMD EPYC).", "Together these used 35 vCPU-minutes."]}}